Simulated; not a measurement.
{"title": "On CoCl₂(10-14) with one added CoCl₂ unit, one Co atom takes 2 THF", "sort": "ligand addition", "process": "A model of a step in thermal atomic layer etching. Materials and reagents are varied systematically, so this pair needn't be a known or workable etch.", "surface": "CoCl₂(10-14) with one added CoCl₂ unit. The reacting atom is the added Co. As prepared it has 4 Cl as neighbours, of which 1 Cl is terminal. But the starting surface here is a rebuilt form that a search found, 0.15 eV below the prepared one in r²SCAN+rVV10, in which the Co atom has moved 2.9 Å and has 4 Cl as neighbours.", "notation": "Each energy is that of its equation's right side less the left, so it's negative where energy is released. What isn't in square brackets is a gas. THF is tetrahydrofuran.", "series": [{"series": "On chlorides, heavier halides and chlorinated surfaces, a metal atom takes 2 THF", "what_changes": "the surface", "here": "CoCl₂(10-14) with one added CoCl₂ unit"}, {"series": "On CoCl₂(10-14) with one added CoCl₂ unit, one Co atom takes 2 of a neutral base", "what_changes": "the ligand", "here": "THF"}, {"series": "On CoCl₂(10-14) with one added CoCl₂ unit, one Co atom takes one THF after another", "what_changes": "their number", "here": 2}], "method": {"slab": "The slab was cut from the crystal, at r²SCAN+rVV10's lattice, as a stoichiometric and nonpolar one whose ending the learned potential PET-MAD chose. Both its sides were relaxed in r²SCAN+rVV10 before its lowest atoms were held. One formula unit was then put on top, in the lowest place that the potential found, as a model of a rough surface. Its ions start in high spin, all parallel. The searches for lower electronic states keep that order, and no Hubbard U is used. For this record DFT relaxed all but the 18 held atoms of the slab's 75 (Co₂₅Cl₅₀), in a periodic cell of 12.70 by 12.70 Å at 67° (1.49 nm²) that is 30 Å high.", "dft": "Plane-wave PAW DFT in our DFT code, with a cutoff of 570 eV (around which the plane waves fade out), the Γ point alone, Gaussian smearing of 0.02 eV and a dipole correction. Each gas is one molecule in a box, at the same cutoff. Structures were converged on r²SCAN+rVV10's own forces, to 0.03 eV/Å unless a doubt says otherwise, by our optimiser, in which a learned potential only chooses the next point. Each energy is then a single point with a search for lower electronic states, magnetic ones included. The values in HSE06-D3(BJ), rev-vdW-DF2, RPBE and ωB97M-V are such single points on r²SCAN+rVV10's structures, and not those methods' own minima or saddles. RPBE has no dispersion term, so can put a state that dispersion binds, as it does a large adsorbed molecule, far too high.", "search": "Each changed surface was searched with the potential PET-MAD-S 1.6, learned from r²SCAN without spin, with D3(BJ) added, in 144 to 624 relaxations from random starts, short hot dynamics, ligands placed anew and hops of anions. That potential was shown Mg in place of Co, and Zn for the reacting atom. The lowest forms were then annealed and ranked again by a second learned potential, for further starts. Only forms in which every ligand is whole and bonded to the reacting atom, and no other metal atom has moved by over 1.6 Å, were counted. Those counts include a deeper search, from new starts and with more moves of anions, for the surface with 2 THF on its Co atom and the surface without its Co atom and 2 Cl. The vacancy was also searched without the limit on moves, which gained 0.1 eV at most. More starts were then made from these states' forms and their relatives' (with other ligands, or more or fewer, on this slab or a like one), and most were first relaxed and ranked with a second learned potential. Such a start led DFT to the given form of [the starting surface], [the surface with 1 THF on its Co atom] and [the surface with 2 THF on its Co atom]. This record's counts and times leave out that ranking, and the starts that weren't kept. Molecules' shapes and spins were searched with the learned potential OrbMol-v2. DFT relaxed the lowest one or few of each, and its own lowest is given. A lower form may exist.", "crystal": "The bulk crystal is CoCl₂ in the space group R-3m, relaxed in r²SCAN+rVV10, with a 7×7×7 mesh of k-points. It starts as a ferromagnet, and its largest moment in μB ends at 2.7 in HSE06-D3(BJ), 2.5 in RPBE, 2.5 in rev-vdW-DF2, 2.6 in r²SCAN+rVV10 and 2.7 in ωB97M-V."}, "known_errors": ["This sort of step hasn't been checked against measurements on surfaces.", "A search with twice the effort and another seed led DFT to a form of one of the changed surfaces over 0.1 eV lower in 11 of 46 repeated cases (by up to 1.33 eV). Those repeats were made without any deeper search. On halides, slabs with 1.5 to 2.1 times the atoms changed 12 cases' energies by 0.076 eV on average (2.1% of their mean size), and by at most 0.22. VASP, on the same structures and where it found the same total moments, changed 26 cases' energies by 0.035 eV on average (1.3% of their mean size), and by at most 0.18. A finer k-mesh changed 24 cases' energies by 0.007 eV on average (0.2% of their mean size), and by at most 0.08.", "With two or more ligands on the atom, one search alone can miss a far lower form. ", "Molecules and crystals passed our check of the changes between like cases, against measured or tabulated enthalpies, which include the vibrations that these energies lack. r²SCAN+rVV10's mean errors, with their shares of the enthalpies' mean size, were 0.17 eV (5%) for 19 sublimations of halides, 0.10 eV (9%) for 13 gaseous dimers and adducts, 0.31 eV (33%) for 9 gas reactions that each exchange two to four F for Cl (half of it from InF₃ alone) and 0.33 eV (35%) for 4 reactions that form gaseous acetylacetonates. In the first two groups its values mostly lie above the enthalpies. On r²SCAN+rVV10's structures the four shares were 4, 8, 50 and 52% in HSE06-D3(BJ); 11, 10, 39 and 46% in rev-vdW-DF2; 43, 42, 41 and 53% in RPBE; 4, 5, 35 and 24% in ωB97M-V.", "Energies are electronic ones, extrapolated to no smearing, with no zero-point, thermal or entropy terms and no spin–orbit coupling. They hold for this slab and coverage, and the slab's size wasn't varied for this case.", "These are differences between minima. No barrier was calculated, nor any decomposition of the ligands, and each gas is the one written molecule, though some would condense or form larger ones."], "values": [{"quantity": "energy to take up the last ligand", "definition": "[the surface with 1 THF on its Co atom] + THF → [the surface with 2 THF on its Co atom]", "eV": {"r²SCAN+rVV10": -0.78, "HSE06-D3(BJ)": -0.7, "rev-vdW-DF2": -0.59, "ωB97M-V": -0.91}}, {"quantity": "energy for the atom to leave with its ligands", "definition": "[the surface with 2 THF on its Co atom] → [the surface without its Co atom and 2 Cl] + CoCl₂(THF)₂", "eV": {"r²SCAN+rVV10": 1.85, "HSE06-D3(BJ)": 1.81, "rev-vdW-DF2": 1.62, "RPBE": -0.2, "ωB97M-V": 1.99}, "agreement": "The 4 methods with dispersion agree on the sign, and span 0.37 eV, or 20% of r²SCAN+rVV10's value. RPBE, without dispersion, has the opposite sign to r²SCAN+rVV10."}, {"quantity": "energy for the atom to leave as its plain halide", "definition": "[the starting surface] → [the surface without its Co atom and 2 Cl] + CoCl₂", "eV": {"r²SCAN+rVV10": 1.56, "HSE06-D3(BJ)": 1.38, "rev-vdW-DF2": 1.44, "RPBE": 0.37, "ωB97M-V": 1.33}, "agreement": "The 4 methods with dispersion agree on the sign, and span 0.23 eV, or 15% of r²SCAN+rVV10's value. RPBE, without dispersion, has the same sign as r²SCAN+rVV10."}, {"quantity": "energy of the whole removal from this site", "definition": "[the starting surface] + 2 THF → [the surface without its Co atom and 2 Cl] + CoCl₂(THF)₂", "eV": {"r²SCAN+rVV10": -0.55, "HSE06-D3(BJ)": -0.58, "rev-vdW-DF2": -0.27, "RPBE": -0.49, "ωB97M-V": -0.76}, "agreement": "The 4 methods with dispersion agree on the sign, and span 0.49 eV, or 89% of r²SCAN+rVV10's value. RPBE, without dispersion, has the same sign as r²SCAN+rVV10."}, {"quantity": "energy of the whole removal from the bulk crystal", "definition": "[one Co atom's share of the bulk crystal] + 2 THF → CoCl₂(THF)₂", "eV": {"r²SCAN+rVV10": 0.2, "HSE06-D3(BJ)": 0.39, "rev-vdW-DF2": 0.18, "RPBE": -0.09, "ωB97M-V": 0.28}, "agreement": "The 4 methods with dispersion agree on the sign, and span 0.21 eV, or 105% of r²SCAN+rVV10's value. RPBE, without dispersion, has the opposite sign to r²SCAN+rVV10."}], "notes": ["With 1 THF, the Co atom has moved 3.8 Å from its place in the rebuilt surface.", "With 2 THF, the Co atom has moved 5.7 Å from its place in the rebuilt surface.", "In rev-vdW-DF2 a slab has next to no gap where r²SCAN+rVV10 gives it one, so those values are less sure.", "HSE06-D3(BJ)'s values are less sure, since the program warned of the starting surface, the surface with 1 THF on its Co atom, the surface with 2 THF on its Co atom and the surface without its Co atom and 2 Cl (dispersion reference change).", "D3's coefficients for Co switch near these structures, by a step of about 0.05 eV for each such atom, so HSE06-D3(BJ)'s values, and any that build on them, are less sure."], "states": {"about": "All of these are r²SCAN+rVV10's, unless a key names another method. An atom's number is its place in the cell, and a bonded neighbour is any atom within about 1.3 times the sum of the covalent radii. Atoms' moments are Hirshfeld's. A slab's gap and edges are those of the whole thin slab at its k-points, surface states and underside included, so they aren't the material's own. Where a molecule has no bound empty level, its LUMO is a state of its box. The dipole is the whole cell's, and is positive where its positive end is on top. Numbers differ from state to state. Positions are those of the reacting atom, its ligands and their bonded neighbours, or of the atoms around a vacancy, with the vacuum along +z.", "each": [{"state": "the starting surface", "formula": "Co₂₅Cl₅₀", "other_starts_relaxed_by_dft_lie_higher_by_eV": [0.15], "bonded_neighbours_Å": {"Co73": "Cl74 2.19, Cl75 2.19, Cl63 2.30, Cl45 2.39"}, "bonds_that_tie_it_to_the_surface_Å": {"Co73": [2.19, 2.19, 2.3, 2.39]}, "bader_charges_e": {"Co73": 1.1}, "moments_muB": {"cell": 75.0, "Co73": 2.51, "sizes on the other Co": "2.62 to 2.64"}, "gap_eV": {"r²SCAN+rVV10": 1.24, "HSE06-D3(BJ)": 3.71}, "band_edges_from_the_vacuum_eV": {"r²SCAN+rVV10": {"highest_filled": -6.59, "lowest_empty": -5.35}, "HSE06-D3(BJ)": {"highest_filled": -7.79, "lowest_empty": -4.08}}, "dipole_e_Å": -0.15, "positions_Å": "Cl45 9.24 -4.32 13.93; Cl63 7.39 -1.58 14.16; Co73 8.33 -3.00 15.70; Cl74 10.11 -1.91 16.36; Cl75 6.64 -4.23 16.36"}, {"state": "the surface with 1 THF on its Co atom", "formula": "Co₂₅C₄H₈OCl₅₀", "other_starts_relaxed_by_dft_lie_higher_by_eV": [0.35, 0.52, 0.52, 0.58], "bonded_neighbours_Å": {"Co73": "O76 1.97, Cl74 2.21, Cl75 2.22, Cl62 2.30"}, "bonds_that_tie_it_to_the_surface_Å": {"Co73": [2.21, 2.22, 2.3]}, "ligands'_bonds_to_metal_atoms_Å": ["THF: O76–Co73 1.97"], "rise_from_its_starting_place_Å": 0.5, "bader_charges_e": {"Co73": 1.21, "O76": -1.09, "sum over the ligands": 0.09}, "moments_muB": {"cell": 75.0, "Co73": 2.59, "sizes on the other Co": "2.62 to 2.64"}, "gap_eV": {"r²SCAN+rVV10": 1.42, "HSE06-D3(BJ)": 3.88}, "dipole_e_Å": 0.63}, {"state": "the surface with 2 THF on its Co atom", "formula": "Co₂₅C₈H₁₆O₂Cl₅₀", "other_starts_relaxed_by_dft_lie_higher_by_eV": [0.27, 0.27, 0.32, 0.36], "bonded_neighbours_Å": {"Co73": "O89 2.04, O76 2.10, Cl74 2.30, Cl75 2.34, Cl66 2.38"}, "bonds_that_tie_it_to_the_surface_Å": {"Co73": [2.3, 2.34, 2.38]}, "ligands'_bonds_to_metal_atoms_Å": ["THF: O76–Co73 2.10", "THF: O89–Co73 2.04"], "rise_from_its_starting_place_Å": 0.71, "bader_charges_e": {"Co73": 1.27, "O76": -1.1, "O89": -1.1, "sum over the ligands": 0.12}, "moments_muB": {"cell": 75.0, "Co73": 2.62, "sizes on the other Co": "2.62 to 2.64"}, "gap_eV": {"r²SCAN+rVV10": 1.37, "HSE06-D3(BJ)": 3.85}, "band_edges_from_the_vacuum_eV": {"r²SCAN+rVV10": {"highest_filled": -5.28, "lowest_empty": -3.91}, "HSE06-D3(BJ)": {"highest_filled": -6.42, "lowest_empty": -2.57}}, "dipole_e_Å": 1.02, "positions_Å": "Cl66 3.40 4.31 14.07; Co73 3.51 3.91 16.41; Cl74 3.21 1.63 16.34; Cl75 5.85 3.92 16.36; O76 3.58 5.91 17.04; C77 3.91 7.07 16.22; C78 5.06 7.73 16.95; C79 4.66 7.52 18.41; C80 4.09 6.11 18.39; H81 4.15 6.72 15.22; H82 3.02 7.72 16.18; H83 5.17 8.78 16.68; H84 5.99 7.21 16.72; H85 3.89 8.24 18.70; H86 5.49 7.61 19.10; H87 3.27 5.95 19.09; H88 4.87 5.36 18.56; O89 1.57 4.12 17.03; C90 0.80 3.16 17.80; C91 -0.47 3.90 18.14; C92 -0.72 4.68 16.85; C93 0.68 5.11 16.44; H94 1.41 2.86 18.65; H95 0.60 2.29 17.17; H96 -0.30 4.59 18.98; H97 -1.29 3.23 18.40; H98 -1.14 4.01 16.09; H99 -1.39 5.52 16.97; H100 0.84 5.12 15.36; H101 0.96 6.08 16.86"}, {"state": "THF", "formula": "C₄H₈O", "bader_charges_e": {"O1": -1.09}}, {"state": "the surface without its Co atom and 2 Cl", "formula": "Co₂₄Cl₄₈", "other_starts_relaxed_by_dft_lie_higher_by_eV": [1.27], "bonded_neighbours_Å": {"Cl62": "Co15 2.32, Co17 2.32", "Cl45": "Co7 2.42, Co17 2.49, Co15 2.49", "Co17": "Cl62 2.32, Cl63 2.32, Cl47 2.35, Cl49 2.49, Cl45 2.49", "Co15": "Cl62 2.32, Cl72 2.32, Cl44 2.35, Cl60 2.49, Cl45 2.49", "Cl72": "Co10 2.32, Co15 2.32", "Co10": "Cl61 2.32, Cl72 2.32, Cl58 2.35, Cl60 2.49, Cl59 2.49"}, "moments_muB": {"cell": 72.0, "sizes on the other Co": "2.62 to 2.64"}, "gap_eV": {"r²SCAN+rVV10": 1.56, "HSE06-D3(BJ)": 3.9}, "dipole_e_Å": 0.01, "positions_Å": "Co10 17.50 11.90 13.64; Co15 14.56 9.95 13.64; Co17 11.62 8.00 13.64; Cl45 14.06 7.51 13.74; Cl62 12.31 10.15 14.15; Cl72 15.25 12.10 14.15"}, {"state": "CoCl₂(THF)₂", "formula": "CoC₈H₁₆O₂Cl₂", "other_starts_relaxed_by_dft_lie_higher_by_eV": [0.03, 0.1, 0.11], "bonded_neighbours_Å": {"Co1": "O4 2.04, O17 2.04, Cl3 2.18, Cl2 2.18"}, "bader_charges_e": {"Co1": 1.23, "Cl2": -0.68, "Cl3": -0.68, "O4": -1.09, "O17": -1.09}, "moments_muB": {"molecule": 3.0, "Co1": 2.6, "Cl2": 0.13, "Cl3": 0.13}, "homo_lumo_gap_eV": {"r²SCAN+rVV10": 2.02, "HSE06-D3(BJ)": 4.57}, "positions_Å": "Co1 8.95 10.47 8.94; Cl2 9.98 10.19 10.84; Cl3 6.85 10.08 8.46; O4 9.38 12.39 8.37; C5 8.66 12.84 7.19; C6 7.42 13.58 7.70; C7 7.65 13.70 9.23; C8 9.12 13.39 9.39; H9 9.34 13.51 6.64; H10 8.44 11.96 6.59; H11 6.51 13.00 7.50; H12 7.33 14.55 7.23; H13 7.05 12.95 9.76; H14 7.39 14.69 9.61; H15 9.75 14.26 9.16; H16 9.41 12.96 10.34; O17 10.02 9.52 7.48; C18 9.66 8.13 7.26; C19 10.45 7.38 8.31; C20 11.77 8.18 8.40; C21 11.46 9.51 7.70; H22 9.96 7.87 6.24; H23 8.57 8.07 7.36; H24 9.93 7.42 9.27; H25 10.61 6.34 8.04; H26 12.05 8.35 9.44; H27 12.59 7.67 7.89; H28 11.94 9.59 6.72; H29 11.70 10.39 8.29"}, {"state": "CoCl₂", "formula": "CoCl₂", "bonded_neighbours_Å": {"Co1": "Cl2 2.06, Cl3 2.06"}, "bader_charges_e": {"Co1": 1.06, "Cl3": -0.53}, "moments_muB": {"molecule": 3.0, "Co1": 2.58, "Cl2": 0.21, "Cl3": 0.21}}]}, "run_times": ["r²SCAN+rVV10 relaxation in our DFT code, with the learned potential PET-MAD choosing the steps, 17 runs (72 to 101 atoms): 349 to 2,340 s each on 16 vCPUs (AMD EPYC, AMD EPYC 9755, Intel Xeon).", "r²SCAN+rVV10 single point in our DFT code, with a search for lower electronic states, 17 runs (72 to 101 atoms): 265 to 2,041 s each on 16 vCPUs (AMD EPYC, AMD EPYC 9755, Intel Xeon, Intel Xeon 6975P-C).", "search for low forms with the learned potential PET-MAD and D3(BJ), 7 runs (72 to 101 atoms): 703 to 3,897 s each on 16 vCPUs (AMD EPYC, Intel Xeon).", "search for low forms with the learned potential PET-MAD and D3(BJ) (75 atoms): 936 s on 32 vCPUs (AMD EPYC).", "rev-vdW-DF2 single point in our DFT code, with a search for lower electronic states, 5 runs (72 to 101 atoms): 110 to 652 s each on 16 vCPUs (AMD EPYC, AMD EPYC 9755).", "RPBE single point in our DFT code, with a search for lower electronic states, 5 runs (72 to 101 atoms): 76 to 450 s each on 16 vCPUs (AMD EPYC, AMD EPYC 9755).", "HSE06-D3(BJ) single point in our DFT code, with a search for lower electronic states, 5 runs (72 to 101 atoms): 45 to 55 s each on one H100.", "ωB97M-V single point in our DFT code, with a search for lower electronic states, 4 runs (72 to 101 atoms): 124 to 149 s each on one H100.", "anneals by molecular dynamics, and relaxations with a learned potential, and not DFT, 4 runs (72 to 101 atoms): 70 to 132 s each on one shared H100.", "search for a molecule's low forms with the learned potential OrbMol-v2, 3 runs (3 to 29 atoms): 11 to 240 s each on 8 vCPUs (AMD EPYC, Intel Xeon).", "r²SCAN+rVV10 relaxation of a molecule in our DFT code, with the learned potential OrbMol-v2 choosing the steps, 6 runs (3 to 29 atoms): 16 to 1,489 s each on 16 vCPUs (AMD EPYC, Intel Xeon).", "r²SCAN+rVV10 single point of a molecule in our DFT code, with a search for lower electronic states, 2 runs (3 to 13 atoms): 41 to 79 s each on 8 vCPUs (AMD EPYC).", "rev-vdW-DF2 single point of a molecule in our DFT code, with a search for lower electronic states, 2 runs (3 to 13 atoms): 26 to 40 s each on 8 vCPUs (AMD EPYC).", "RPBE single point of a molecule in our DFT code, with a search for lower electronic states, 2 runs (3 to 13 atoms): 13 to 25 s each on 8 vCPUs (AMD EPYC).", "HSE06-D3(BJ) single point of a molecule in our DFT code, with a search for lower electronic states (13 atoms): 38 s on 8 vCPUs (AMD EPYC).", "a run of our DFT code that needed more memory (13 atoms): 41 s on 8 vCPUs (AMD EPYC).", "ωB97M-V single point of a molecule in our DFT code, with a search for lower electronic states, 2 runs (3 to 13 atoms): 18 to 27 s each on one H200.", "ωB97M-V single point in our DFT code, with a search for lower electronic states (72 atoms): 126 s on one H200.", "r²SCAN+rVV10 single point of a molecule in our DFT code, with a search for lower electronic states, 4 runs (29 atoms): 140 to 191 s each on 16 vCPUs (AMD EPYC, Intel Xeon).", "rev-vdW-DF2 single point of a molecule in our DFT code, with a search for lower electronic states (29 atoms): 67 s on 16 vCPUs (AMD EPYC).", "RPBE single point of a molecule in our DFT code, with a search for lower electronic states (29 atoms): 230 s on 16 vCPUs (Intel Xeon).", "HSE06-D3(BJ) single point of a molecule in our DFT code, with a search for lower electronic states (29 atoms): 38 s on one H100.", "ωB97M-V single point of a molecule in our DFT code, with a search for lower electronic states (29 atoms): 49 s on one H100.", "HSE06-D3(BJ) single point of a molecule in our DFT code, with a search for lower electronic states (3 atoms): 17 s on one H200.", "r²SCAN+rVV10 single point of the bulk crystal in our DFT code, with a search for lower electronic states (3 atoms): 8 s on 16 vCPUs (AMD EPYC).", "rev-vdW-DF2 single point of the bulk crystal in our DFT code, with a search for lower electronic states (3 atoms): 6 s on 16 vCPUs (AMD EPYC).", "RPBE single point of the bulk crystal in our DFT code, with a search for lower electronic states (3 atoms): 6 s on 16 vCPUs (AMD EPYC).", "HSE06-D3(BJ) single point of the bulk crystal in our DFT code, with a search for lower electronic states (3 atoms): 100 s on 16 vCPUs (AMD EPYC).", "ωB97M-V single point of the bulk crystal in our DFT code, with a search for lower electronic states (3 atoms): 30 s on one H200."]}